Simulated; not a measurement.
{"material": "TiP on GaSb(001)", "family": "metallic compounds on III–V and II–VI semiconductors", "design": {"semiconductor": "GaSb", "face": "(001)", "contact": "TiP"}, "name": "TiP on GaSb(001)", "semiconductor": "GaSb", "semiconductor_face": "(001)", "contact": "TiP", "contact_structure": "relaxed from COD 9008969", "contact_space_group": "P6_3/mmc", "spin": "none, so any magnetic order is left out", "terminating_element": null, "segregated_element": null, "method": "Periodic cells of alternating semiconductor and contact, each with two interfaces and its own orientation of the contact, which takes the strain. The learned potential PET-MAD chose each cell's endings and arrangement. Our DFT code then relaxed all but the semiconductor's middle in r²SCAN (PAW, 480 eV). A barrier joins r²SCAN's Fermi level to the bulk's HSE06 band edges through the electrostatic potential in that middle, with spin–orbit coupling in the valence edge. It and the interface energy are means of the cell's two interfaces. The interface energy is against the bulk semiconductor and the strained contact, whose strain energy is the learned potential's, at the chemical potentials given, which are in the middle of any range that is left free, and against the pure element for any added atoms. That with no reservoir has each cell at the potentials that favour it least, of those that the two crystals allow. A relaxation has settled once its forces are under 0.12 eV/Å and the next step promises under 0.03 eV, or once they are under 0.35 eV/Å and two steps have gained under 0.03 eV.", "check_against_measurements": {"summary": "This method failed its comparison with measurements on such contacts. Against 47 published barriers of cleanly laid contacts on III–V crystals, nearly all pure metals and two on an antimony-covered face, it was 0.30 eV off (root mean square), and 0.19 eV too low on average. The difference between two contacts on one crystal was 0.22 eV off, which is worse than the 0.17 eV of predicting none, though the difference between two semiconductors under one metal did beat that. These compounds, the ordered alloys and interface energies are unchecked. So these values are this method's, and aren't known to be a real contact's.", "properties": {}}, "notes": ["every interface is clean and at 0 K; the search lets the outer 3 to 4 Å of each crystal mix, which for a reactive metal can take up most or all of the contact, as that may be only 11 Å thick", "the search is short and can miss the lowest arrangement, and the barriers have no image lowering or band bending", "the k-mesh is shifted to leave out the zone's centre, so states at a band's very edge aren't sampled; a negative barrier means that the Fermi level lies in the band, and its size is rough", "VASP supplied the band edges' small steps from the k-mesh to the true extrema, and the spin–orbit shift"], "caution": "Some of these results are doubtful; see the notes after them.", "electron_barrier_eV": 0.42, "hole_barrier_eV": 0.12, "hse06_band_gap_eV": 0.54, "interface_energy_J_per_m2": 1.27, "interface_energy_with_no_reservoir_J_per_m2": 2.4, "values_are": "means over the cells", "cells_without_a_result": 0, "barrier_standard_error_eV": 0.1, "barrier_standard_error_is": "from the 0.14 eV by which such a contact's cells usually scatter", "chemical_potentials_against_the_elements_eV": {"Ga": -0.23, "Sb": -0.23, "Ti": -1.32, "P": -1.32}, "cells": [{"contact_face": "(0001)", "contact_strains_percent": [1.2, -2.6], "area_angstrom2": 94.0, "formula": "Ga42P63Sb45Ti72", "electron_barrier_eV": 0.37, "hole_barrier_eV": 0.17, "interface_energy_J_per_m2": 1.26, "k_mesh": [4, 2, 1], "largest_force_eV_per_angstrom": 0.102, "relaxation_settled": true, "thickest_mixed_layer_angstrom": 0.0, "contact_atoms": 135, "contact_atoms_over_3.6_angstrom_from_the_semiconductors": 117, "structure_from_the_learned_potential": {"lattice_angstrom": [[4.336, 4.336, 0.0], [-13.008, 8.672, 0.0], [-3.388, -1.169, 48.217]], "species": ["Ti", "Ti", "Ti", "Ti", "Ti", "Ti", "Ti", "Ti", "Ti", "P", "P", "P", "P", "P", "P", "P", "P", "P", "Ti", "Ti", "Ti", "Ti", "Ti", "Ti", "Ti", "Ti", "Ti", "Ga", "Ga", "Sb", "Sb", "Sb", "Sb", "Ga", "Sb", "Ga", "Ga", "Ga", "Sb", "Sb", "Sb", "Sb", "Sb", "Ga", "Ga", "Ga", "Ga", "Ga", "Sb", "Sb", "Sb", "Sb", "Sb", "Ga", "Ga", "Ga", "Ga", "Ga", "Sb", "Sb", "Sb", "Sb", "Sb", "Ga", "Ga", "Ga", "Ga", "Ga", "Sb", "Sb", "Sb", "Sb", "Sb", "Ga", "Ga", "Ga", "Ga", "Ga", "Sb", "Sb", "Sb", "Sb", "Sb", "Ga", "Ga", "Ga", "Ga", "Ga", "Sb", "Sb", "Sb", "Sb", "Sb", "Ga", "Ga", "Ga", "Ga", "Ga", "Sb", "Sb", "Sb", "Sb", "Sb", "Ga", "Ga", "Ga", "Sb", "Sb", "Ga", "Sb", "Sb", "Ga", "Sb", "Ga", "Ti", "Ti", "Ti", "Ti", "Ti", "Ti", "Ti", "Ti", "Ti", "P", "P", "P", "P", "P", "P", "P", "P", "P", "Ti", "Ti", "Ti", "Ti", "Ti", "Ti", "Ti", "Ti", "Ti", "P", "P", "P", "P", "P", "P", "P", "P", "P", "Ti", "Ti", "Ti", "Ti", "Ti", "Ti", "Ti", "Ti", "Ti", "P", "P", "P", "P", "P", "P", "P", "P", "P", "Ti", "Ti", "Ti", "Ti", "Ti", "Ti", "Ti", "Ti", "Ti", "P", "P", "P", "P", "P", "P", "P", "P", "P", "Ti", "Ti", "Ti", "Ti", "Ti", "Ti", "Ti", "Ti", "Ti", "P", "P", "P", "P", "P", "P", "P", "P", "P", "Ti", "Ti", "Ti", "Ti", "Ti", "Ti", "Ti", "Ti", "Ti", "P", "P", "P", "P", "P", "P", "P", "P", "P"], "cartesian_positions_angstrom": [[-1.627, 3.678, -17.377], [1.787, 4.641, -17.372], [-7.386, 5.124, -17.362], [-0.667, 7.059, -17.37], [-4.026, 6.076, -17.359], [0.808, 1.24, -17.354], [-6.435, 8.497, -17.348], [-9.812, 7.535, -17.342], [-8.827, 10.9, -17.333], [0.343, 3.203, -16.026], [-3.068, 2.248, -16.002], [-4.47, 8.021, -15.978], [-7.871, 7.054, -15.967], [-2.086, 5.614, -15.969], [-5.464, 4.658, -15.95], [3.714, 4.163, -15.931], [-6.886, 10.439, -15.918], [-10.271, 9.47, -15.919], [-1.105, 1.823, -14.729], [-0.128, 5.122, -14.712], [-5.904, 6.632, -14.661], [-4.932, 9.938, -14.648], [-3.534, 4.189, -14.645], [-8.323, 8.993, -14.623], [-2.531, 7.538, -14.624], [2.247, 2.747, -14.621], [-11.692, 8.046, -14.547], [1.777, 4.871, -12.681], [-1.638, 3.614, -12.678], [-0.356, 6.91, -12.636], [-4.12, 6.187, -12.647], [0.556, 1.464, -12.641], [-8.717, 10.916, -12.617], [-7.248, 5.328, -12.619], [-9.434, 7.399, -12.563], [-6.517, 8.284, -12.537], [-2.257, 6.64, -10.79], [-10.641, 10.696, -10.75], [-2.075, 4.139, -10.02], [-6.532, 9.128, -9.995], [2.153, 4.53, -9.994], [-6.668, 4.764, -9.978], [-10.745, 8.171, -9.892], [-4.363, 4.361, -8.561], [-12.969, 8.646, -8.457], [-4.448, 8.71, -8.444], [-8.599, 8.586, -8.43], [0.021, 4.336, -8.425], [0.024, 2.154, -6.907], [-8.655, 6.481, -6.839], [-8.698, 10.798, -6.914], [-0.025, 6.535, -6.936], [-4.324, 6.508, -6.946], [-6.504, 10.84, -5.366], [-2.168, 6.504, -5.366], [-6.504, 6.504, -5.366], [2.168, 2.168, -5.366], [-2.168, 2.168, -5.366], [-10.84, 8.672, -3.833], [-2.168, 8.672, -3.833], [-6.504, 8.672, -3.833], [2.168, 4.336, -3.833], [-2.168, 4.336, -3.833], [-4.336, 8.672, -2.3], [0.0, 4.336, -2.3], [-4.336, 4.336, -2.3], [-8.672, 8.672, -2.3], [4.336, 4.336, -2.3], [-8.672, 6.504, -0.766], [0.0, 6.504, -0.766], [-4.336, 6.504, -0.766], [-8.672, 10.84, -0.766], [0.0, 2.168, -0.766], [-2.168, 6.504, 0.766], [2.168, 2.168, 0.766], [-2.168, 2.168, 0.766], [-6.504, 6.504, 0.766], [-6.504, 10.84, 0.766], [-2.168, 8.672, 2.3], [2.168, 4.336, 2.3], [-2.168, 4.336, 2.3], [-6.504, 8.672, 2.3], [-10.84, 8.672, 2.3], [0.0, 4.336, 3.833], [-8.672, 8.672, 3.833], [4.336, 4.336, 3.833], [-4.336, 4.336, 3.833], [-4.336, 8.672, 3.833], [0.0, 6.504, 5.366], [-8.672, 10.84, 5.366], [0.0, 2.168, 5.366], [-4.336, 6.504, 5.366], [-8.672, 6.504, 5.366], [2.149, 2.227, 6.87], [-6.521, 6.624, 6.931], [-6.487, 10.618, 6.851], [-2.165, 2.168, 6.922], [-2.178, 6.527, 7.009], [-10.606, 8.605, 8.076], [-6.128, 8.654, 8.576], [-2.417, 8.808, 8.498], [2.068, 4.365, 8.512], [-1.841, 4.245, 8.531], [-4.291, 4.351, 9.37], [-8.481, 12.811, 9.372], [-8.486, 8.695, 9.677], [0.545, 1.638, 11.184], [-0.576, 6.772, 11.207], [1.524, 4.503, 11.203], [-9.557, 6.864, 11.206], [-8.838, 10.862, 11.186], [-7.216, 4.889, 11.213], [-4.3, 6.256, 11.233], [-1.484, 3.656, 11.242], [-11.662, 7.828, 13.143], [-8.41, 8.772, 13.17], [-3.542, 4.006, 13.211], [2.24, 2.578, 13.197], [-2.572, 7.328, 13.225], [-0.151, 5.012, 13.295], [-1.179, 1.624, 13.286], [-5.956, 6.33, 13.35], [-4.82, 9.73, 13.347], [-6.899, 10.2, 14.462], [-10.284, 9.284, 14.496], [3.712, 3.986, 14.496], [-2.112, 5.412, 14.569], [0.304, 3.023, 14.561], [-5.47, 4.415, 14.588], [-4.5, 7.77, 14.613], [-3.081, 2.082, 14.607], [-7.875, 6.896, 14.619], [-8.833, 10.712, 15.9], [0.796, 1.064, 15.92], [-9.855, 7.326, 15.928], [1.763, 4.436, 15.939], [-6.441, 8.321, 15.963], [-1.622, 3.489, 15.972], [-0.684, 6.835, 15.983], [-4.032, 5.852, 15.986], [-3.074, 9.238, 15.981], [-7.426, 12.135, 17.494], [-8.398, 8.771, 17.497], [-1.145, 1.528, 17.508], [2.232, 2.496, 17.491], [-3.567, 3.926, 17.539], [-0.18, 4.897, 17.526], [-5.984, 6.352, 17.529], [-2.614, 7.305, 17.538], [-5.017, 9.737, 17.519], [-8.854, 10.705, 19.088], [-9.825, 7.339, 19.091], [1.758, 4.428, 19.094], [0.791, 1.065, 19.088], [-0.665, 6.834, 19.111], [-1.62, 3.462, 19.105], [-3.083, 9.256, 19.107], [-4.045, 5.873, 19.112], [-6.458, 8.299, 19.096], [3.697, 3.972, 20.46], [-10.281, 9.276, 20.46], [1.283, 6.369, 20.465], [0.324, 3.002, 20.462], [-5.475, 4.444, 20.469], [-2.097, 5.405, 20.469], [-7.883, 6.866, 20.461], [-4.514, 7.823, 20.464], [-6.914, 10.24, 20.459], [-11.709, 7.845, 21.826], [-8.34, 8.809, 21.825], [-1.108, 1.576, 21.827], [2.265, 2.544, 21.826], [-3.526, 3.978, 21.829], [-0.149, 4.943, 21.828], [-5.939, 6.393, 21.826], [-2.567, 7.352, 21.829], [-4.972, 9.77, 21.826], [-8.808, 10.744, 23.407], [-9.774, 7.37, 23.406], [1.79, 4.477, 23.408], [0.828, 1.107, 23.407], [-0.625, 6.88, 23.408], [-1.585, 3.51, 23.408], [-7.372, 4.956, 23.406], [-4.0, 5.917, 23.407], [-6.405, 8.332, 23.406], [-11.71, 7.842, 24.984], [-8.34, 8.806, 24.984], [-1.111, 1.575, 24.986], [2.263, 2.54, 24.985], [-3.525, 3.98, 24.986], [-0.149, 4.945, 24.986], [-5.937, 6.392, 24.984], [-2.564, 7.353, 24.984], [-4.971, 9.768, 24.984], [3.694, 3.967, 26.35], [-10.28, 9.269, 26.351], [1.282, 6.372, 26.352], [0.321, 3.001, 26.352], [-5.47, 4.446, 26.348], [-2.094, 5.408, 26.351], [-7.879, 6.862, 26.35], [-4.508, 7.822, 26.348], [-6.911, 10.234, 26.351], [-8.851, 10.697, 27.716], [-9.819, 7.327, 27.716], [1.755, 4.427, 27.714], [0.789, 1.057, 27.714], [-0.663, 6.839, 27.709], [-1.621, 3.463, 27.713], [-3.078, 9.253, 27.707], [-4.041, 5.877, 27.707], [-6.449, 8.291, 27.712], [-7.42, 12.13, 29.307], [-8.388, 8.76, 29.303], [-1.145, 1.52, 29.302], [2.219, 2.483, 29.302], [-3.564, 3.938, 29.29], [-0.183, 4.899, 29.29], [-5.984, 6.347, 29.289], [-2.611, 7.311, 29.286], [-5.013, 9.725, 29.296]]}, "structure_relaxed_in_r2scan": {"lattice_angstrom": [[4.336, 4.336, 0.0], [-13.008, 8.672, 0.0], [-3.38, -1.174, 48.227]], "species": ["Ti", "Ti", "Ti", "Ti", "Ti", "Ti", "Ti", "Ti", "Ti", "P", "P", "P", "P", "P", "P", "P", "P", "P", "Ti", "Ti", "Ti", "Ti", "Ti", "Ti", "Ti", "Ti", "Ti", "Ga", "Ga", "Sb", "Sb", "Sb", "Sb", "Ga", "Sb", "Ga", "Ga", "Ga", "Sb", "Sb", "Sb", "Sb", "Sb", "Ga", "Ga", "Ga", "Ga", "Ga", "Sb", "Sb", "Sb", "Sb", "Sb", "Ga", "Ga", "Ga", "Ga", "Ga", "Sb", "Sb", "Sb", "Sb", "Sb", "Ga", "Ga", "Ga", "Ga", "Ga", "Sb", "Sb", "Sb", "Sb", "Sb", "Ga", "Ga", "Ga", "Ga", "Ga", "Sb", "Sb", "Sb", "Sb", "Sb", "Ga", "Ga", "Ga", "Ga", "Ga", "Sb", "Sb", "Sb", "Sb", "Sb", "Ga", "Ga", "Ga", "Ga", "Ga", "Sb", "Sb", "Sb", "Sb", "Sb", "Ga", "Ga", "Ga", "Sb", "Sb", "Ga", "Sb", "Sb", "Ga", "Sb", "Ga", "Ti", "Ti", "Ti", "Ti", "Ti", "Ti", "Ti", "Ti", "Ti", "P", "P", "P", "P", "P", "P", "P", "P", "P", "Ti", "Ti", "Ti", "Ti", "Ti", "Ti", "Ti", "Ti", "Ti", "P", "P", "P", "P", "P", "P", "P", "P", "P", "Ti", "Ti", "Ti", "Ti", "Ti", "Ti", "Ti", "Ti", "Ti", "P", "P", "P", "P", "P", "P", "P", "P", "P", "Ti", "Ti", "Ti", "Ti", "Ti", "Ti", "Ti", "Ti", "Ti", "P", "P", "P", "P", "P", "P", "P", "P", "P", "Ti", "Ti", "Ti", "Ti", "Ti", "Ti", "Ti", "Ti", "Ti", "P", "P", "P", "P", "P", "P", "P", "P", "P", "Ti", "Ti", "Ti", "Ti", "Ti", "Ti", "Ti", "Ti", "Ti", "P", "P", "P", "P", "P", "P", "P", "P", "P"], "cartesian_positions_angstrom": [[-1.632, 3.69, -17.406], [1.759, 4.635, -17.403], [-7.392, 5.123, -17.391], [-0.672, 7.068, -17.398], [-4.024, 6.094, -17.391], [0.8, 1.256, -17.377], [-6.447, 8.506, -17.375], [-9.819, 7.539, -17.366], [-8.833, 10.91, -17.365], [0.33, 3.212, -16.038], [-3.074, 2.26, -16.028], [-4.476, 8.033, -15.99], [-7.872, 7.063, -15.999], [-2.097, 5.62, -15.98], [-5.47, 4.67, -15.974], [3.685, 4.167, -15.956], [-6.896, 10.441, -15.939], [-10.276, 9.474, -15.945], [-1.133, 1.83, -14.756], [-0.142, 5.127, -14.739], [-5.92, 6.646, -14.673], [-4.933, 9.948, -14.69], [-3.564, 4.201, -14.646], [-8.344, 8.995, -14.648], [-2.533, 7.539, -14.634], [2.223, 2.718, -14.632], [-11.727, 8.056, -14.59], [1.79, 4.789, -12.678], [-1.711, 3.712, -12.682], [-0.322, 6.873, -12.609], [-4.09, 6.234, -12.644], [0.527, 1.481, -12.639], [-8.724, 10.942, -12.638], [-7.1, 5.271, -12.608], [-9.455, 7.373, -12.58], [-6.645, 8.342, -12.526], [-2.24, 6.625, -10.741], [-10.612, 10.654, -10.756], [-2.071, 4.115, -9.998], [-6.529, 9.122, -9.967], [2.165, 4.487, -9.993], [-6.627, 4.762, -9.952], [-10.725, 8.144, -9.887], [-4.348, 4.359, -8.528], [-12.954, 8.642, -8.453], [-4.427, 8.703, -8.426], [-8.588, 8.579, -8.401], [0.039, 4.33, -8.407], [0.026, 2.147, -6.902], [-8.66, 6.47, -6.826], [-8.7, 10.799, -6.907], [-0.023, 6.53, -6.927], [-4.318, 6.506, -6.93], [-6.504, 10.84, -5.366], [-2.168, 6.504, -5.366], [-6.504, 6.504, -5.366], [2.168, 2.168, -5.366], [-2.168, 2.168, -5.366], [-10.84, 8.672, -3.833], [-2.168, 8.672, -3.833], [-6.504, 8.672, -3.833], [2.168, 4.336, -3.833], [-2.168, 4.336, -3.833], [-4.336, 8.672, -2.3], [0.0, 4.336, -2.3], [-4.336, 4.336, -2.3], [-8.672, 8.672, -2.3], [4.336, 4.336, -2.3], [-8.672, 6.504, -0.766], [0.0, 6.504, -0.766], [-4.336, 6.504, -0.766], [-8.672, 10.84, -0.766], [0.0, 2.168, -0.766], [-2.168, 6.504, 0.766], [2.168, 2.168, 0.766], [-2.168, 2.168, 0.766], [-6.504, 6.504, 0.766], [-6.504, 10.84, 0.766], [-2.168, 8.672, 2.3], [2.168, 4.336, 2.3], [-2.168, 4.336, 2.3], [-6.504, 8.672, 2.3], [-10.84, 8.672, 2.3], [0.0, 4.336, 3.833], [-8.672, 8.672, 3.833], [4.336, 4.336, 3.833], [-4.336, 4.336, 3.833], [-4.336, 8.672, 3.833], [0.0, 6.504, 5.366], [-8.672, 10.84, 5.366], [0.0, 2.168, 5.366], [-4.336, 6.504, 5.366], [-8.672, 6.504, 5.366], [2.149, 2.231, 6.866], [-6.523, 6.642, 6.908], [-6.484, 10.625, 6.836], [-2.159, 2.185, 6.919], [-2.172, 6.539, 6.992], [-10.592, 8.605, 8.077], [-6.106, 8.658, 8.56], [-2.412, 8.814, 8.482], [2.094, 4.368, 8.515], [-1.839, 4.28, 8.53], [-4.287, 4.42, 9.352], [-8.458, 12.787, 9.378], [-8.471, 8.688, 9.672], [0.49, 1.669, 11.17], [-0.521, 6.808, 11.207], [1.512, 4.43, 11.196], [-9.517, 6.854, 11.23], [-8.82, 10.847, 11.194], [-7.153, 4.786, 11.208], [-4.356, 6.392, 11.194], [-1.525, 3.712, 11.248], [-11.688, 7.791, 13.182], [-8.364, 8.767, 13.213], [-3.546, 4.003, 13.233], [2.228, 2.57, 13.204], [-2.571, 7.302, 13.23], [-0.17, 5.014, 13.305], [-1.181, 1.633, 13.322], [-5.976, 6.357, 13.344], [-4.867, 9.687, 13.37], [-6.904, 10.203, 14.522], [-10.28, 9.278, 14.486], [3.704, 3.986, 14.516], [-2.116, 5.412, 14.595], [0.306, 3.037, 14.584], [-5.481, 4.432, 14.582], [-4.495, 7.76, 14.64], [-3.085, 2.078, 14.62], [-7.897, 6.862, 14.624], [-8.849, 10.71, 15.937], [0.797, 1.076, 15.937], [-9.85, 7.338, 15.953], [1.759, 4.434, 15.967], [-6.46, 8.292, 15.986], [-1.635, 3.48, 15.997], [-0.676, 6.846, 16.008], [-4.043, 5.849, 16.013], [-3.072, 9.232, 16.008], [-7.429, 12.143, 17.507], [-8.396, 8.774, 17.508], [-1.142, 1.534, 17.52], [2.227, 2.5, 17.504], [-3.568, 3.931, 17.554], [-0.184, 4.9, 17.537], [-5.989, 6.348, 17.546], [-2.613, 7.306, 17.551], [-5.026, 9.731, 17.53], [-8.855, 10.702, 19.096], [-9.823, 7.342, 19.096], [1.756, 4.438, 19.104], [0.792, 1.07, 19.098], [-0.667, 6.839, 19.123], [-1.616, 3.469, 19.117], [-3.08, 9.257, 19.119], [-4.046, 5.877, 19.128], [-6.454, 8.295, 19.108], [3.695, 3.97, 20.466], [-10.285, 9.272, 20.47], [1.281, 6.373, 20.475], [0.323, 3.004, 20.472], [-5.476, 4.444, 20.483], [-2.1, 5.406, 20.482], [-7.886, 6.865, 20.472], [-4.514, 7.823, 20.479], [-6.916, 10.238, 20.464], [-11.717, 7.837, 21.837], [-8.347, 8.805, 21.838], [-1.114, 1.571, 21.838], [2.26, 2.537, 21.837], [-3.533, 3.975, 21.845], [-0.153, 4.939, 21.842], [-5.946, 6.389, 21.842], [-2.572, 7.348, 21.846], [-4.981, 9.765, 21.839], [-8.812, 10.742, 23.408], [-9.778, 7.37, 23.408], [1.789, 4.474, 23.409], [0.825, 1.104, 23.408], [-0.627, 6.879, 23.41], [-1.587, 3.508, 23.41], [-7.375, 4.955, 23.409], [-4.003, 5.916, 23.411], [-6.41, 8.331, 23.409], [-11.716, 7.838, 24.978], [-8.347, 8.803, 24.978], [-1.115, 1.571, 24.976], [2.256, 2.535, 24.978], [-3.529, 3.976, 24.978], [-0.153, 4.939, 24.978], [-5.942, 6.389, 24.975], [-2.568, 7.351, 24.976], [-4.977, 9.765, 24.976], [3.689, 3.966, 26.344], [-10.285, 9.271, 26.348], [1.281, 6.372, 26.345], [0.319, 3.002, 26.348], [-5.473, 4.449, 26.341], [-2.094, 5.412, 26.344], [-7.879, 6.862, 26.344], [-4.509, 7.823, 26.34], [-6.913, 10.237, 26.346], [-8.85, 10.702, 27.714], [-9.816, 7.334, 27.712], [1.755, 4.433, 27.712], [0.784, 1.061, 27.712], [-0.658, 6.848, 27.703], [-1.623, 3.47, 27.707], [-3.079, 9.258, 27.705], [-4.04, 5.881, 27.701], [-6.445, 8.3, 27.705], [-7.42, 12.134, 29.303], [-8.385, 8.765, 29.295], [-1.145, 1.524, 29.297], [2.219, 2.492, 29.298], [-3.565, 3.943, 29.282], [-0.188, 4.903, 29.286], [-5.982, 6.355, 29.282], [-2.609, 7.319, 29.284], [-5.015, 9.732, 29.291]]}}, {"contact_face": "(0001)", "contact_strains_percent": [5.2, 1.2], "area_angstrom2": 56.4, "formula": "Ga21P35Sb28Ti40", "electron_barrier_eV": 0.47, "hole_barrier_eV": 0.07, "interface_energy_J_per_m2": 1.28, "rough_electron_barriers_at_the_semiconductors_upper_and_lower_faces_from_the_field_in_its_middle_eV": [0.58, 0.37], "k_mesh": [6, 4, 1], "largest_force_eV_per_angstrom": 0.093, "relaxation_settled": true, "thickest_mixed_layer_angstrom": 0.0, "contact_atoms": 75, "contact_atoms_over_3.6_angstrom_from_the_semiconductors": 65, "structure_from_the_learned_potential": {"lattice_angstrom": [[4.336, 4.336, 0.0], [-8.672, 4.336, 0.0], [3.936, 0.512, 46.422]], "species": ["Ti", "Ti", "Ti", "Ti", "Ti", "P", "P", "P", "P", "P", "Ti", "Ti", "Ti", "Ti", "Ti", "Sb", "Sb", "Sb", "Sb", "Sb", "Ga", "Ga", "Ga", "Sb", "Sb", "Sb", "Ga", "Ga", "Ga", "Sb", "Sb", "Sb", "Ga", "Ga", "Ga", "Sb", "Sb", "Sb", "Ga", "Ga", "Ga", "Sb", "Sb", "Sb", "Ga", "Ga", "Ga", "Sb", "Sb", "Sb", "Ga", "Ga", "Ga", "Sb", "Sb", "Sb", "Ga", "Ga", "Ga", "Sb", "Sb", "Sb", "Sb", "Sb", "Ti", "Ti", "Ti", "Ti", "Ti", "P", "P", "P", "P", "P", "Ti", "Ti", "Ti", "Ti", "Ti", "P", "P", "P", "P", "P", "Ti", "Ti", "Ti", "Ti", "Ti", "P", "P", "P", "P", "P", "Ti", "Ti", "Ti", "Ti", "Ti", "P", "P", "P", "P", "P", "Ti", "Ti", "Ti", "Ti", "Ti", "P", "P", "P", "P", "P", "Ti", "Ti", "Ti", "Ti", "Ti", "P", "P", "P", "P", "P"], "cartesian_positions_angstrom": [[-0.039, 2.148, -15.164], [-5.221, 7.332, -15.156], [0.814, 5.631, -15.142], [-6.098, 3.846, -15.13], [-2.653, 4.737, -15.124], [2.837, 5.025, -13.838], [-6.679, 5.869, -13.83], [-0.647, 4.174, -13.799], [-3.22, 6.728, -13.762], [-4.103, 3.29, -13.739], [1.373, 3.542, -12.607], [-8.162, 4.431, -12.59], [-2.066, 2.687, -12.518], [-4.716, 5.315, -12.489], [-1.21, 6.168, -12.44], [-0.046, 2.073, -10.648], [-5.414, 7.317, -10.631], [0.931, 5.489, -10.621], [-6.222, 3.852, -10.413], [-2.423, 4.617, -10.364], [-8.416, 4.28, -8.622], [-0.327, 4.388, -8.491], [-4.358, 4.338, -8.488], [-4.32, 6.504, -6.922], [0.002, 2.155, -6.957], [-0.02, 6.523, -6.899], [-2.168, 2.168, -5.366], [-2.168, 6.504, -5.366], [2.168, 2.168, -5.366], [-2.168, 4.336, -3.833], [-6.504, 4.336, -3.833], [2.168, 4.336, -3.833], [4.336, 4.336, -2.3], [0.0, 4.336, -2.3], [-4.336, 4.336, -2.3], [0.0, 2.168, -0.766], [0.0, 6.504, -0.766], [-4.336, 6.504, -0.766], [-2.168, 6.504, 0.766], [2.168, 2.168, 0.766], [-2.168, 2.168, 0.766], [-6.504, 4.336, 2.3], [2.168, 4.336, 2.3], [-2.168, 4.336, 2.3], [0.0, 4.336, 3.833], [-4.336, 4.336, 3.833], [0.0, 0.0, 3.833], [0.0, 6.504, 5.366], [-4.336, 6.504, 5.366], [0.0, 2.168, 5.366], [2.167, 2.158, 6.912], [-2.121, 2.219, 6.902], [-2.217, 6.461, 6.914], [2.216, 4.37, 8.411], [-6.554, 4.3, 8.449], [-2.185, 4.33, 8.536], [0.098, 5.229, 9.723], [-4.45, 3.376, 9.769], [-4.357, 8.662, 10.062], [0.31, 1.701, 12.18], [-4.771, 6.996, 12.194], [-2.216, 4.375, 12.241], [1.116, 5.135, 12.261], [-5.566, 3.528, 12.29], [1.839, 3.176, 14.145], [-1.654, 2.331, 14.161], [-7.661, 4.087, 14.194], [-4.165, 4.983, 14.223], [-0.774, 5.8, 14.235], [3.295, 4.656, 15.437], [-0.167, 3.77, 15.46], [-6.216, 5.544, 15.464], [-3.629, 2.934, 15.481], [-2.752, 6.427, 15.509], [0.427, 1.773, 16.804], [1.295, 5.241, 16.809], [-4.78, 7.005, 16.816], [-2.166, 4.381, 16.827], [-5.628, 3.541, 16.828], [-1.585, 2.365, 18.335], [1.879, 3.237, 18.335], [-4.182, 4.983, 18.347], [-0.714, 5.841, 18.343], [-7.656, 4.113, 18.342], [1.295, 5.25, 19.881], [0.427, 1.784, 19.881], [-5.64, 3.522, 19.882], [-2.17, 4.386, 19.881], [-4.775, 6.992, 19.882], [-3.631, 2.926, 21.197], [-0.163, 3.793, 21.199], [-6.234, 5.53, 21.198], [-2.764, 6.396, 21.198], [3.305, 4.662, 21.199], [-1.622, 2.335, 22.516], [1.848, 3.202, 22.516], [-4.222, 4.937, 22.516], [-0.754, 5.804, 22.516], [-7.691, 4.07, 22.516], [1.259, 5.214, 24.05], [0.392, 1.745, 24.05], [-5.678, 3.48, 24.05], [-2.21, 4.347, 24.049], [-4.811, 6.949, 24.05], [-1.621, 2.336, 25.58], [1.849, 3.202, 25.58], [-4.222, 4.938, 25.58], [-0.754, 5.805, 25.58], [-7.69, 4.07, 25.581], [-3.631, 2.925, 26.9], [-0.163, 3.793, 26.899], [-6.233, 5.528, 26.903], [-2.764, 6.394, 26.902], [3.306, 4.661, 26.901], [1.296, 5.251, 28.213], [0.428, 1.785, 28.214], [-5.638, 3.515, 28.215], [-2.17, 4.381, 28.214], [-4.772, 6.988, 28.216], [-1.59, 2.368, 29.762], [1.879, 3.243, 29.756], [-4.178, 4.968, 29.753], [-0.716, 5.83, 29.76], [-7.653, 4.11, 29.753]]}, "structure_relaxed_in_r2scan": {"lattice_angstrom": [[4.336, 4.336, 0.0], [-8.672, 4.336, 0.0], [3.944, 0.498, 46.401]], "species": ["Ti", "Ti", "Ti", "Ti", "Ti", "P", "P", "P", "P", "P", "Ti", "Ti", "Ti", "Ti", "Ti", "Sb", "Sb", "Sb", "Sb", "Sb", "Ga", "Ga", "Ga", "Sb", "Sb", "Sb", "Ga", "Ga", "Ga", "Sb", "Sb", "Sb", "Ga", "Ga", "Ga", "Sb", "Sb", "Sb", "Ga", "Ga", "Ga", "Sb", "Sb", "Sb", "Ga", "Ga", "Ga", "Sb", "Sb", "Sb", "Ga", "Ga", "Ga", "Sb", "Sb", "Sb", "Ga", "Ga", "Ga", "Sb", "Sb", "Sb", "Sb", "Sb", "Ti", "Ti", "Ti", "Ti", "Ti", "P", "P", "P", "P", "P", "Ti", "Ti", "Ti", "Ti", "Ti", "P", "P", "P", "P", "P", "Ti", "Ti", "Ti", "Ti", "Ti", "P", "P", "P", "P", "P", "Ti", "Ti", "Ti", "Ti", "Ti", "P", "P", "P", "P", "P", "Ti", "Ti", "Ti", "Ti", "Ti", "P", "P", "P", "P", "P", "Ti", "Ti", "Ti", "Ti", "Ti", "P", "P", "P", "P", "P"], "cartesian_positions_angstrom": [[-0.03, 2.156, -15.144], [-5.238, 7.345, -15.125], [0.82, 5.655, -15.122], [-6.111, 3.863, -15.097], [-2.674, 4.764, -15.101], [2.84, 5.054, -13.823], [-6.699, 5.884, -13.786], [-0.65, 4.2, -13.792], [-3.233, 6.739, -13.721], [-4.108, 3.315, -13.709], [1.365, 3.606, -12.598], [-8.19, 4.43, -12.555], [-2.052, 2.731, -12.499], [-4.745, 5.334, -12.445], [-1.192, 6.196, -12.396], [-0.043, 2.095, -10.66], [-5.479, 7.304, -10.596], [0.968, 5.546, -10.611], [-6.258, 3.816, -10.329], [-2.365, 4.655, -10.277], [-8.453, 4.257, -8.632], [-0.27, 4.37, -8.504], [-4.351, 4.329, -8.492], [-4.32, 6.495, -6.918], [0.014, 2.132, -6.97], [-0.02, 6.501, -6.893], [-2.168, 2.168, -5.366], [-2.168, 6.504, -5.366], [2.168, 2.168, -5.366], [-2.168, 4.336, -3.833], [-6.504, 4.336, -3.833], [2.168, 4.336, -3.833], [4.336, 4.336, -2.3], [0.0, 4.336, -2.3], [-4.336, 4.336, -2.3], [0.0, 2.168, -0.766], [0.0, 6.504, -0.766], [-4.336, 6.504, -0.766], [-2.168, 6.504, 0.766], [2.168, 2.168, 0.766], [-2.168, 2.168, 0.766], [-6.504, 4.336, 2.3], [2.168, 4.336, 2.3], [-2.168, 4.336, 2.3], [0.0, 4.336, 3.833], [-4.336, 4.336, 3.833], [0.0, 0.0, 3.833], [0.0, 6.504, 5.366], [-4.336, 6.504, 5.366], [0.0, 2.168, 5.366], [2.166, 2.152, 6.902], [-2.129, 2.216, 6.89], [-2.219, 6.444, 6.909], [2.206, 4.361, 8.386], [-6.575, 4.294, 8.433], [-2.2, 4.316, 8.546], [0.09, 5.232, 9.687], [-4.466, 3.365, 9.725], [-4.374, 8.673, 10.033], [0.321, 1.693, 12.164], [-4.73, 7.013, 12.17], [-2.201, 4.373, 12.243], [1.08, 5.103, 12.232], [-5.492, 3.534, 12.259], [1.853, 3.182, 14.132], [-1.648, 2.338, 14.146], [-7.631, 4.098, 14.179], [-4.156, 5.019, 14.216], [-0.751, 5.836, 14.245], [3.307, 4.658, 15.431], [-0.164, 3.771, 15.459], [-6.21, 5.553, 15.455], [-3.612, 2.946, 15.491], [-2.739, 6.44, 15.5], [0.44, 1.769, 16.807], [1.299, 5.237, 16.811], [-4.766, 7.001, 16.825], [-2.16, 4.396, 16.836], [-5.622, 3.552, 16.838], [-1.582, 2.365, 18.334], [1.881, 3.238, 18.332], [-4.177, 4.99, 18.346], [-0.71, 5.844, 18.339], [-7.651, 4.115, 18.338], [1.299, 5.256, 19.872], [0.424, 1.79, 19.875], [-5.64, 3.527, 19.877], [-2.169, 4.389, 19.876], [-4.778, 6.997, 19.877], [-3.628, 2.929, 21.196], [-0.159, 3.797, 21.198], [-6.231, 5.533, 21.196], [-2.761, 6.399, 21.195], [3.308, 4.665, 21.198], [-1.617, 2.337, 22.519], [1.852, 3.204, 22.52], [-4.217, 4.939, 22.52], [-0.748, 5.806, 22.52], [-7.686, 4.072, 22.52], [1.26, 5.218, 24.051], [0.394, 1.75, 24.051], [-5.677, 3.484, 24.051], [-2.208, 4.351, 24.051], [-4.81, 6.954, 24.051], [-1.618, 2.336, 25.582], [1.851, 3.204, 25.582], [-4.219, 4.938, 25.582], [-0.748, 5.804, 25.582], [-7.687, 4.072, 25.582], [-3.63, 2.928, 26.906], [-0.162, 3.795, 26.906], [-6.231, 5.532, 26.908], [-2.762, 6.397, 26.906], [3.307, 4.665, 26.906], [1.292, 5.254, 28.231], [0.426, 1.789, 28.23], [-5.641, 3.52, 28.226], [-2.174, 4.383, 28.229], [-4.773, 6.995, 28.225], [-1.592, 2.375, 29.772], [1.88, 3.249, 29.761], [-4.178, 4.97, 29.763], [-0.721, 5.834, 29.77], [-7.648, 4.111, 29.76]]}}], "notes_on_the_results": {"notes": ["in cell 2 the two interfaces together are rich in the semiconductor's anions, as the search could choose among a face's endings and add atoms; a real contact with fewer to draw on could have another barrier", "the search could add or remove atoms at the chemical potentials given, as if from a reservoir, and the interface energy includes what that gained; had the two crystals been their only source, with pure elements left over, the same cells would give 2.40 J/m², or less if those elements reacted in turn", "the calculated gap is 0.2 to 0.4 eV narrower than the measured one"]}, "run_times": ["structure search with the learned potential PET-MAD, 2 runs (124 to 222 atoms): 886 to 1,013 s each on 16 vCPUs (AMD EPYC).", "r²SCAN relaxation in our DFT code (222 atoms): 308 s on 60 vCPUs (AMD EPYC).", "r²SCAN single point in our DFT code (222 atoms): 425 s on 60 vCPUs (AMD EPYC).", "r²SCAN relaxation in our DFT code (124 atoms): 84 s on 16 vCPUs (AMD EPYC).", "r²SCAN single point in our DFT code (124 atoms): 200 s on 16 vCPUs (AMD EPYC)."]}